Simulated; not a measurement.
{"formula": "SrAs2", "space_group": "Pnma", "property": "optical response and colour of a metal", "method": {"name": "r²SCAN+rVV10", "program": "dft", "known_error": "In our tests on 21 metals, its reflectance near 633 nm missed the measured one by 4 percentage points in the median, but by 19 to 28 in copper, TiN and AuAl₂, and in an earlier test by 38 in VN."}, "notes": ["The spectrum is that of independent particles, without local fields or spin–orbit coupling. The free electrons' damping isn't calculated, but taken as 0.1 eV. The transitions between bands are smeared by 0.1 eV, and their lifetimes, which would smooth peaks and dips, are left out.", "A reflectance is a flat surface's at normal incidence, and the colour is that of its mirror reflection in daylight. They and ε are means over polarisations. The film is free-standing and has that mean ε, and the sunlight is AM1.5G. The sphere is far smaller than the wavelength, and a value for a range is a mean over photon energy."], "caution": "Some of these results are doubtful; see the notes after them.", "structure": {"cell": {"a": 7.14, "b": 3.842, "c": 11.178}, "sites": [["Sr", "4c", 0.1885, 0.25, 0.124], ["As", "4c", 0.1404, 0.25, 0.4129], ["As", "4c", 0.1672, 0.25, 0.835]], "relaxed_in": "r²SCAN+rVV10", "starting_structure": "a calculated one from the Alexandria database"}, "values": {"unscreened_plasma_energy_of_free_electrons_eV": null, "polarisation_of_plasmon_and_onset": "none, as they are those of the mean ε", "lowest_plasmon_eV": null, "interband_onset_eV": null, "reflectance_percent": {"450 nm": 36, "550 nm": 35, "633 nm": 33, "650 nm": 33}, "permittivity_at_633_nm": {"ε1": 11, "ε2": 6.2}, "interband_ε2": {"0.5 eV": 12, "0.75 eV": 10, "1 eV": 5.2, "1.25 eV": 4.3, "1.5 eV": 5.1, "2 eV": 6.1, "3 eV": 11, "5 eV": 11}, "colour_CIELAB": {"L*": 66, "a*": -2, "b*": -2, "C*": 3}, "sunlight_absorbed_by_an_opaque_piece_percent": 66, "daylight_through_a_10_nm_film_percent": 42, "width_of_hyperbolic_range_eV": 0.0, "absorption_of_a_small_sphere_in_water_um2_per_um3": {"400 to 700 nm": 6.8, "700 to 1350 nm": 3.5}, "mean_interband_ε2_from_800_to_2500_nm": 6.9}, "ground_state": {"method": "r²SCAN+rVV10", "program": "dft", "energy_above_hull_meV_per_atom": 26, "magnetic_order": "none"}, "notes_on_the_results": {"notes": ["In this method it is a semimetal, whose few free carriers depend on how the Fermi level is smeared. Their plasma energy comes out about 1.2 eV (0.9 along a, 1.8 along b and 0.5 along c), which is too rough to count as a value, and the plasmon gets none either.", "Up to 8 eV, the mean ε₂ of the transitions between bands has local peaks of 15 at 3.4 eV and 14 at 4.3 eV. It is already over 1 at 0.3 eV, the lowest energy that is looked at, so no onset is given.", "At 633 nm, depending on the polarisation, it reflects 33% along a, 37% along b and 29% along c, a contrast of 8 points.", "Between 0.5 and 5 eV, a small sphere of it in water absorbs with its most prominent peak at 0.96 eV, where its cross-section for each volume is 3.9 μm² per μm³ and ε is 2.6 + 9.4i for the polarisation that absorbs most. By 5 eV that cross-section has risen further, to 48. The sphere's plasmon needs ε₁ near −3.5 and a small ε₂.", "From 4.28 eV to 5.14 eV, ε₁ is negative for one polarisation and positive for another, and that is the widest of several such stretches. But to count as hyperbolic it has to be larger in size than ε₂ in both, and no such range is 0.05 eV wide. Within that stretch it comes nearest at 4.42 eV, where ε is 4.4 + 12i along a, −8.3 + 17i along b and 4.8 + 9.7i along c."]}, "run_times": {"this_property": ["r²SCAN+rVV10 single point with independent-particle optics (12 atoms, 210 k-points, 105-point k-mesh for the optics, 186 bands, k·p interpolation between the k-points): 47 s on 16 vCPUs (AMD EPYC)."]}}